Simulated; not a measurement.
{"formula": "CsMn2SnBr8", "space_group": "P-3", "property": "orbital make-up of the electronic states", "method": {"name": "r²SCAN+U+rVV10 (U = 1.7 eV on Mn), with Löwdin's projections of the states", "program": "our DFT code", "known_error": "In our tests on eleven compounds of Cr to Ni, VASP's U, which acts on other orbitals than our DFT code's, gave the d states 1 to 9 points more of the valence edge, in one made the lowest empty state another band's, and moved the d states' centre up by up to 0.4 eV and the anion's p down by up to 0.6 in the five where those were compared, while another choice of orbitals often changes a share by 10 to 60% of itself."}, "notes": ["Our DFT code projects the states on free atoms' orbitals, made orthogonal by Löwdin's method, and our own script averages over energy, so counts and shares are approximate.", "A shell's centre is the mean energy of the middle 80% of its filled states, over all its element's atoms, and its marks are the means around their 10% and 90% points. Its count includes its share of the bonds, so a formally empty shell has one too.", "Energies are from the valence-band top, and states are counted down to −12 eV, or −17 for Cs 5p, Sn 5s, Sn 5p and Br 4p. A shell may have gaps between its marks, so its centre is a mean and needn't be a level. Weight in a distant band can pull a mark far out, and the centre too.", "The U lowers the filled states of the shell that it acts on and raises the empty ones, so these figures depend on its size.", "The shares of the highest filled and the lowest empty state are means over any states that are degenerate with them. Those within 0.3 eV can differ, since a flatter band nearby can outweigh that state.", "The rest of the states lies in shells that aren't named, such as most elements' outer s, or in no orbital, as between the atoms. Most metals' empty p shells aren't projected on, so their neighbours' counts and shares take in part of that weight.", "The empty d shell of Cs isn't projected on, so the other atoms' shares take in part of that weight.", "These states are calculated without spin–orbit coupling, which would split Br 4p, Cs 5p and Sn 5p.", "The remaining notes are on the crystal's structure and ground state.", "In our tests on five chlorides and bromides, the gap in r²SCAN with a U was up to 1.5 eV too narrow.", "r²SCAN+U+rVV10 can choose the wrong magnetic order, or give one to a crystal that really has none."], "caution": "The crystal's structure or ground state is in some doubt; see the notes after the results.", "values": {"filled_shells": {"Cs 5p": {"electrons_per_atom": 6.0, "centre_eV": -7.39, "lower_mark_eV": -7.5, "upper_mark_eV": -7.3}, "Mn 3d": {"electrons_per_atom": 5.2, "centre_eV": -3.71, "lower_mark_eV": -4.6, "upper_mark_eV": -1.5}, "Sn 5s": {"electrons_per_atom": 1.6, "centre_eV": -6.12, "lower_mark_eV": -10.3, "upper_mark_eV": -0.1}, "Sn 5p": {"electrons_per_atom": 1.7, "centre_eV": null, "lower_mark_eV": null, "upper_mark_eV": -2.7}, "Br 4p": {"electrons_per_atom": 5.5, "centre_eV": -2.47, "lower_mark_eV": -4.4, "upper_mark_eV": -1.0}}, "shares_within_0.3_eV_of_the_valence_band_top_percent": {"Br 4p": 60, "Sn 5s": 32, "Mn 3d": 4, "the rest": 4}, "shares_within_0.3_eV_of_the_conduction_band_bottom_percent": {"Br 4p": 60, "Sn 5s": 32, "Mn 3d": 3, "the rest": 5}, "shares_of_the_highest_filled_state_percent": {"Br 4p": 59, "Sn 5s": 32, "Mn 3d": 5, "the rest": 3}, "shares_of_the_lowest_empty_state_percent": {"Br 4p": 54, "Sn 5s": 31, "Mn 3d": 3, "the rest": 12}, "other_spins_edge_below_the_valence_band_top_eV": 0.47, "other_spins_edge_above_the_conduction_band_bottom_eV": 2.92, "top_and_bottom_have_opposite_spins": true}, "structure": {"cell": {"a": 6.807, "c": 9.727}, "sites": [["Cs", "1a", 0, 0, 0], ["Mn", "2d", "1/3", "2/3", 0.2522], ["Sn", "1b", 0, 0, 0.5], ["Br", "2d", "1/3", "2/3", 0.0024], ["Br", "6g", 0.025, 0.3407, 0.6696]], "relaxed_in": "r²SCAN+U+rVV10 (U = 1.7 eV on Mn)", "starting_structure": "a calculated one from the Alexandria database"}, "ground_state": {"method": "r²SCAN+U+rVV10", "program": "our DFT code", "energy_above_hull_meV_per_atom": 111, "magnetic_order": "ferromagnetic"}, "notes_on_the_results": {"notes": ["Part of Sn 5p lies far down, among the s bands, which pull its lower mark down to −15.1 eV, and can pull its centre too, which comes out at −5.99 eV, so neither is given as a value.", "The highest energy at which Cs 5p holds most of the states is −7.30 eV, and the next band begins 2.30 eV above that.", "The remaining notes are on the crystal's structure and ground state.", "The electrons with a U may settle in several states, and this is the lowest that a search found in this cell."]}, "run_times": {"this_property": ["Our DFT code, r²SCAN+U+rVV10 single point with density of states (12 atoms, 75 k-points, 600-point k-mesh for the density of states, spin-polarised): 76 s on 16 vCPUs (Intel Xeon)."]}}